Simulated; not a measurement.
{"formula": "Sr3Zn4Al2", "space_group": "C2/m", "property": "optical response and colour of a metal", "method": {"name": "r²SCAN", "program": "dft", "known_error": "In our tests on 21 metals, its reflectance near 633 nm missed the measured one by 4 percentage points in the median, but by 19 to 28 in copper, TiN and AuAl₂, and in an earlier test by 38 in VN."}, "notes": ["The spectrum is that of independent particles, without local fields or spin–orbit coupling. The free electrons' damping isn't calculated, but taken as 0.1 eV. The transitions between bands are smeared by 0.1 eV, and their lifetimes, which would smooth peaks and dips, are left out.", "A reflectance is a flat surface's at normal incidence, and the colour is that of its mirror reflection in daylight. They and ε are means over polarisations. The film is free-standing and has that mean ε, and the sunlight is AM1.5G. The sphere is far smaller than the wavelength, and a value for a range is a mean over photon energy.", "The lowest plasmon is taken as the first energy at which ε₁ rises through zero with an ε₂ under 2, or under 5 if that zero is sharp. The strongest peak of energy loss can lie far higher. Over 8 eV ε₁ often grazes zero, so the plasmon can be many eV wide, and another zero could have counted. Its energy hasn't been tested against measurement."], "structure": {"cell": {"a": 11.683, "b": 4.548, "c": 8.912, "beta": 108.25}, "sites": [["Sr", "2a", 0, 0, 0], ["Sr", "4i", 0.374, 0, 0.3105], ["Zn", "4i", 0.1071, 0, 0.4244], ["Zn", "4i", 0.2735, 0, 0.9335], ["Al", "4i", 0.3305, 0, 0.6695]], "relaxed_in": "r²SCAN", "starting_structure": "a calculated one, made by putting other elements into a structure from the Materials Project or the Crystallography Open Database and relaxing it with the learned potential PET-OMat"}, "values": {"unscreened_plasma_energy_of_free_electrons_eV": 3.39, "least_unscreened_plasma_energy_over_polarisations_eV": 2.55, "polarisation_of_plasmon_and_onset": "in the direction in which the crystal conducts best", "lowest_plasmon_eV": 10.98, "interband_onset_eV": null, "reflectance_percent": {"450 nm": 55, "550 nm": 64, "633 nm": 65, "650 nm": 65}, "permittivity_at_633_nm": {"ε1": -10, "ε2": 18}, "interband_ε2": {"0.5 eV": 64, "0.75 eV": 38, "1 eV": 31, "1.25 eV": 30, "1.5 eV": 26, "2 eV": 17, "3 eV": 6.8, "5 eV": 4.0}, "plasmonic_quality_−ε1/ε2_at_633_nm": 0.57, "colour_CIELAB": {"L*": 84, "a*": -4, "b*": 7, "C*": 8}, "sunlight_absorbed_by_an_opaque_piece_percent": 37, "daylight_through_a_10_nm_film_percent": 29, "width_of_hyperbolic_range_eV": 0.0, "absorption_of_a_small_sphere_in_water_um2_per_um3": {"400 to 700 nm": 25, "700 to 1350 nm": 4.9}, "mean_interband_ε2_from_800_to_2500_nm": 35}, "ground_state": {"method": "r²SCAN", "program": "dft", "energy_above_hull_meV_per_atom": 19, "magnetic_order": "none"}, "notes_on_the_results": {"notes": ["The free electrons' plasma energy is 3.39 eV (4.3 along b, 3.1 at 14° from c and 2.5 at 32° from a). The plasmon is given for light polarised in the direction in which the crystal conducts best. With the transitions between bands, the lowest plasmon lies at 10.98 eV, where that polarisation's ε₁ rises through zero and ε₂, with the free electrons' part, is 0.48.", "For light polarised in the direction in which the crystal conducts best, the ε₂ of the transitions between bands is already over 1 at 0.3 eV, the lowest energy that is looked at, so no onset is given. A clear window, in which it stays under 1 just above the plasmon, is looked for only where the plasmon lies under 5 eV.", "At 633 nm, by axis, ε is −15 + 22i at 24° from c, −8.9 + 15i along b and −6.3 + 18i at 43° from a. Depending on the polarisation, the reflectance runs from 60 to 71%, a contrast of 11 points.", "The absorption of a small sphere of it in water has no strong, clear peak between 0.5 and 5 eV, but rises to 129 μm² per μm³ by 5 eV. The sphere's plasmon needs ε₁ near −3.5 and a small ε₂.", "From 0.51 eV to 1.60 eV, ε₁ is negative for one polarisation and positive for another. But to count as hyperbolic it has to be larger in size than ε₂ in both, and no such range is 0.05 eV wide. Within that stretch it comes nearest at 0.92 eV, where ε is −27 + 32i along b and 8.6 + 28i nearly perpendicular to the bc plane."]}, "run_times": {"this_property": ["r²SCAN single point with independent-particle optics (9 atoms, 288 k-points, 144-point k-mesh for the optics, 121 bands, k·p interpolation between the k-points): 1.8 min on 4 vCPUs (AMD EPYC)."]}}